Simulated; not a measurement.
{"formula": "Sr3Ir2In3", "space_group": "C2/m", "property": "Bader charges", "method": {"name": "r²SCAN, with Bader's analysis of the density", "program": "our DFT code", "known_error": "In our tests on over 100 crystals, our DFT code's and VASP's mean charges of an element differed by 0.01 e in the median, and by about 0.3 e at most, in perchlorates, where our DFT code's match a calculation with all the electrons."}, "notes": ["Sites are numbered by element in the order of the structure's list, and are given only where an element's atoms differ by 0.05 e or more.", "A Bader charge is not an oxidation state: in a salt it's usually smaller, and in an alloy it also counts how the atoms share the space.", "Our own script averages the atoms' charges, and gives any maximum of the density on a bond between two like atoms of a non-metal or metalloid to those atoms.", "Electrons between the atoms, as in an electride, count as an atom's unless the density has a maximum there.", "The values leave out spin–orbit coupling."], "structure": {"cell": {"a": 18.316, "b": 4.462, "c": 5.613, "beta": 98.62}, "sites": [["Sr", "2a", 0, 0, 0], ["Sr", "4i", 0.1609, 0, 0.5564], ["Ir", "4i", 0.2235, 0, 0.0596], ["In", "2d", 0, 0.5, 0.5], ["In", "4i", 0.3636, 0, 0.9433]], "relaxed_in": "r²SCAN", "starting_structure": "a calculated one from the Alexandria database"}, "values": {"mean_charges_e": {"Sr": 1.33, "Ir": -1.17, "In": -0.55}, "charges_of_unlike_sites_e": {"In1": -1.13, "In2": -0.26}, "mean_basin_volumes_Å3": {"Sr": 21.1, "Ir": 28.3, "In": 35.6}}, "ground_state": {"method": "r²SCAN", "program": "our DFT code", "energy_above_hull_meV_per_atom": 53, "magnetic_order": "none"}, "run_times": {"this_property": ["Our DFT code, r²SCAN single point with Bader charges (8 atoms, 392 k-points): 11 s on 16 vCPUs (AMD EPYC)."]}}